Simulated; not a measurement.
{"formula": "YCu3O4", "space_group": "Pm-3n", "property": "phonon-limited electrical resistivity", "method": {"name": "An attempt at harmonic phonons and their coupling to the electrons by linear response in r²SCAN, without spin–orbit coupling, and then at the Boltzmann equation, whose result our own script scales to the converged plasma energy", "program": "dft", "known_error": "In our tests it gave 0.35 to 1.6 times the measured resistivities of 37 compounds, and typically 0.85 times."}, "notes": ["The remaining notes are on the crystal's structure and ground state.", "r²SCAN binds monovalent Cu in oxides too weakly against divalent Cu and the metal, by about 0.1 eV for each Cu atom in our test against measurement. So it makes Cu₂O unstable against CuO and Cu, though the real one is stable.", "Without a U, r²SCAN can turn an insulating oxide or halide with moments into a metal.", "r²SCAN can give a metal moments that are too large, or that the real one lacks, and can choose the wrong order."], "caution": "Some of these results are doubtful; see the notes after them.", "values": {"resistivity_300K_microohm_cm": null}, "structure": {"cell": {"a": 5.595}, "sites": [["Y", "2a", 0, 0, 0], ["Cu", "6c", 0.25, 0, 0.5], ["O", "8e", 0.25, 0.25, 0.25]], "relaxed_in": "r²SCAN", "starting_structure": "a calculated one from the Alexandria database"}, "ground_state": {"method": "r²SCAN", "program": "dft", "energy_above_hull_meV_per_atom": 69, "magnetic_order": "antiferromagnetic"}, "notes_on_the_results": {"notes": ["No value is given. The ground state has moments, which a run in PBEsol didn't keep, and this calculation is of the crystal without them.", "The run's numbers follow all the same. They may be far off.", "The DFT code relaxed the crystal again in r²SCAN, where its volume is 0.2% smaller. Linear response gave its harmonic phonons and their coupling to the electrons, on a mesh that stands for a supercell 11 Å wide. The electrons' smearing of 0.4 eV, with which the phonons were calculated, can hide a weak charge-density wave. For the sums over the Fermi surface, the phonons and their coupling were interpolated onto a much denser mesh.", "By the Boltzmann equation, phonons give a perfect crystal 52.4 μΩ cm at 300 K.", "Carriers, in r²SCAN: a plasma energy of 2.49 eV, 0.42 states per eV per atom at the Fermi level, and a root mean square speed of 0.25 × 10⁶ m/s.", "Scattering: λ = 0.28, and λ_tr = 0.32 with each collision counted by how much it turns the current. Half of λ_tr comes from phonons under 41.4 meV. The lifetime, by Drude's formula, is 15.1 fs.", "In μΩ cm, the resistivity is 1207 λ_tr over the square of the plasma energy in eV, times 0.84 for how fully 300 K excites the phonons, and times 1.01 for the rest: the current favours the states that scatter least, and the bands change within kT of the Fermi level. With only the temperature and the phonons' excitation changed, as in Ziman's formula, it rises by 0.442% per K at 300 K, and falls to 4.53 μΩ cm at 77 K, where that formula errs high. Half of the resistivity at 77 K comes from phonons under 16.1 meV.", "The mean free path, weighted by the current, is 4.45 nm. A square wire 8 nm wide along an edge of the cubic cell would have 76.3 μΩ cm, if its walls scatter every electron diffusely. Wires in other directions may differ: in our two tests on cubic metals, they gave up to 7% more in NiAl, and about twice as much in ReO₃.", "By Drude's formula, the resistivity is scaled from the plasma energy on the Fermi surface's mesh to the converged one. The mean free path isn't scaled, and its change with the mesh isn't given. With an eighth of the points on the mesh for the Fermi surface, the resistivity comes out within 1%, and the wire's differs by under 1%. The full mesh's density of states is within 3% of the converged one. The phonons' own mesh wasn't refined.", "The remaining notes are on the crystal's structure and ground state.", "In its magnetic order, a distortion shifts atoms by up to 0.02 Å, which is averaged out in the structure that is given."]}, "run_times": {"this_property": ["r²SCAN single point, 2 runs (16 atoms): 6 s (54 k-points) and 12 s (500 k-points) on 4 vCPUs (Intel Xeon).", "r²SCAN relaxation (16 atoms, 256 k-points, 4 steps): 5 s on 16 vCPUs (AMD EPYC).", "r²SCAN DFPT electron–phonon coupling with its ground state, Boltzmann resistivity and Eliashberg equations (16 atoms, 6×6×6 k-mesh, 2×2×2 q-mesh, 16×16×16 fine k- and q-mesh): 13 min on 60 vCPUs (Intel Xeon).", "Together these used 13 vCPU-hours."]}}